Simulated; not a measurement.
{"formula": "Na2SrSn4", "space_group": "C2/c", "property": "Mössbauer parameters", "of": {"nucleus": "119Sn"}, "method": {"name": "r²SCAN", "program": "dft", "known_error": "In our tests its isomer shifts missed 27 measured ones by 0.12 mm/s on average, and its splittings were typically a quarter off, and too large for tin(II)."}, "notes": ["The parameters are for atoms at rest. Velocities are for the γ ray of 23.87 keV. The splitting has the sign of eQVzz, for the excited level's tabulated quadrupole moment Q of −132 mb (Stone, IAEA, INDC(NDS)-0833, 2021). A site's number counts its element's sites in the structure's order.", "The isomer shift is against CaSnO₃ or SnO₂, from the density at the nucleus by a straight line that is fitted to the measured shifts of 27 sites. How well it ranks similar crystals hasn't been tested.", "Spin–orbit coupling is left out, which can move the gradients at and beside Sn. In our tests it moved some heavy elements' by next to nothing, and Bi's in Bi₂Se₃ by over half."], "values": {"sites": {"Sn1": {"isomer_shift_mm_per_s": 2.28, "quadrupole_splitting_mm_per_s": 0.67, "Vzz_1e21_V_per_m2": -7.81, "asymmetry": 0.46, "Vzz_axis": "at 57° to its shortest bond (to Sn)"}, "Sn2": {"isomer_shift_mm_per_s": 2.37, "quadrupole_splitting_mm_per_s": -1.17, "Vzz_1e21_V_per_m2": 13.0, "asymmetry": 0.76, "Vzz_axis": "at 42° to its shortest bond (to Sn)"}}, "mean_isomer_shift_mm_per_s": 2.32}, "structure": {"cell": {"a": 18.993, "b": 6.765, "c": 6.62, "beta": 94.23}, "sites": [["Na", "8f", 0.2011, 0.0988, 0.1988], ["Sr", "4e", 0, 0.2743, 0.25], ["Sn", "8f", 0.0779, 0.7909, 0.2728], ["Sn", "8f", 0.1534, 0.48, 0.5144]], "relaxed_in": "r²SCAN", "starting_structure": "a measured one from the Crystallography Open Database"}, "ground_state": {"method": "r²SCAN", "program": "dft", "energy_above_hull_meV_per_atom": 16, "magnetic_order": "none"}, "notes_on_the_results": {"notes": ["By Löwdin's projections, Sn1's valence shell holds 1.48 s and 2.82 p electrons, of which the p orbital along the axis of Vzz holds 1.06 electrons, and the two across it 0.88 each on average; Sn2's valence shell holds 1.57 s and 2.90 p electrons, of which the p orbital along the axis of Vzz holds 0.79 electrons, and the two across it 1.05 each on average. These counts move charge from anions to cations, so they compare only between sites with like neighbours, and to about 0.03 electron. In our tests such counts followed large changes of a gradient, but not always those of about 10%. In a few test crystals an s electron was worth about +3.6 mm/s of shift, and a p electron −0.4."]}, "run_times": {"this_property": ["r²SCAN single point with electric field gradients, 2 runs (14 atoms): 14 s (216 k-points) and 30 s (480 k-points) on 16 vCPUs (AMD EPYC).", "r²SCAN single point (14 atoms, 216 k-points): 26 s on 16 vCPUs (AMD EPYC).", "Together these used 19 vCPU-minutes."]}}